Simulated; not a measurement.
{"formula": "TiSnSe2", "space_group": "P6_3/mmc", "property": "Mössbauer parameters", "of": {"nucleus": "119Sn"}, "method": {"name": "r²SCAN", "program": "dft", "known_error": "In our tests its isomer shifts missed 27 measured ones by 0.12 mm/s on average, and its splittings were typically a quarter off, and too large for tin(II)."}, "notes": ["The parameters are for atoms at rest. Velocities are for the γ ray of 23.87 keV. The splitting has the sign of eQVzz, for the excited level's tabulated quadrupole moment Q of −132 mb (Stone, IAEA, INDC(NDS)-0833, 2021).", "The hyperfine field rests on the calculated magnetic order, leaves out its orbital and dipolar parts, and isn't given as a value. At Sb in Pd₂MnSb it was 15% too large (Phys. Rev. C 13, OSTI 7362589).", "The isomer shift is against CaSnO₃ or SnO₂, from the density at the nucleus by a straight line that is fitted to the measured shifts of 27 sites. How well it ranks similar crystals hasn't been tested.", "Spin–orbit coupling is left out, which can move the gradients at and beside Sn. In our tests it moved some heavy elements' by next to nothing, and Bi's in Bi₂Se₃ by over half.", "The gradients are those of the magnetic state, whose order, uneven filling of the orbitals or slight distortion can give a site a gradient or an asymmetry that the structure's symmetry forbids.", "The remaining notes are on the crystal's structure and ground state.", "Without a U, r²SCAN can turn an insulating sulfide or selenide with moments into a metal, as r²SCAN did GaV₄S₈ in our tests, though most such metals had no gap in HSE06 either.", "r²SCAN can give a metal moments that are too large, or that the real one lacks, and can choose the wrong order."], "caution": "The crystal's structure or ground state is in some doubt; see the notes after the results.", "structure": {"cell": {"a": 3.501, "c": 18.027}, "sites": [["Ti", "2c", "1/3", "2/3", 0.25], ["Sn", "2a", 0, 0, 0], ["Se", "4e", 0, 0, 0.1623]], "relaxed_in": "r²SCAN", "starting_structure": "a calculated one from the Alexandria database"}, "values": {"sites": {"Sn": {"isomer_shift_mm_per_s": 3.12, "quadrupole_splitting_mm_per_s": -0.96, "Vzz_1e21_V_per_m2": 11.5, "asymmetry": 0, "Vzz_axis": "along c (towards a neighbouring Se)", "contact_hyperfine_field_T": null}}}, "ground_state": {"method": "r²SCAN", "program": "dft", "energy_above_hull_meV_per_atom": 85, "magnetic_order": "ferromagnetic", "kind_of_order_is_decided_in_this_method": false}, "notes_on_the_results": {"notes": ["At Sn the calculation gives a contact hyperfine field of −7.4 T, counted as positive along the crystal's net spin moment.", "By Löwdin's projections, Sn's valence shell holds 1.76 s and 2.08 p electrons, of which the p orbital along the axis of Vzz holds 0.57 electrons, and the two across it 0.75 each on average. These counts move charge from anions to cations, so they compare only between sites with like neighbours, and to about 0.03 electron. In our tests an imbalance of under 0.2 electron followed the gradient poorly. In a few test crystals an s electron was worth about +3.6 mm/s of shift, and a p electron −0.4.", "The remaining notes are on the crystal's structure and ground state.", "The magnetic order is undecided, since the lowest states are too close to rank with confidence."]}, "run_times": {"this_property": ["r²SCAN single point with electric field gradients, 2 runs (8 atoms, spin-polarised): 33 s (1,296 k-points) and 50 s (2,645 k-points) on 16 vCPUs (Intel Xeon).", "r²SCAN single point (8 atoms, 784 k-points, spin-polarised): 30 s on 16 vCPUs (Intel Xeon).", "Together these used 30 vCPU-minutes."]}}